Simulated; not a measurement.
{"formula": "Cs4Np3Si4O17", "space_group": "C2/m", "property": "magnetic ground state among collinear orders", "method": {"name": "r²SCAN", "program": "dft", "known_error": "On compounds of Ce, Yb and the actinides in our tests, it told rightly whether a magnet has a net moment or is an antiferromagnet in 29 of 41, and gave moments to 30 of 43 that have no magnetic order."}, "notes": ["The moments are spins alone, and a site's is that within a sphere whose radius is about 0.4 of its atom's shortest bond.", "A label such as Np1 counts that element's sites, in the structure's order.", "The values with spin–orbit coupling rest on a further run, with no atom moved and the spins started along c. All the others leave it out. A small change in an actinide's spin doesn't show that the coupling matters little.", "A partly filled 5f shell has several states in r²SCAN, and a calculation can end in one that is up to 0.1 eV per atom above the lowest, with another gap and another ranking of the magnetic orders.", "The moments on neptunium are the spins alone, without the orbital moment, which opposes the spin and is usually as large or larger. The real moments on neptunium, and their order, may be quite different, or they may vanish.", "r²SCAN puts the filled 5f levels of neptunium too high and the empty ones too low, so the real gap may be much wider than r²SCAN's, as it was by 1.5 to 2 eV in our tests of three dioxides."], "caution": "Some of these results are doubtful; see the notes after them.", "values": {"magnetic_order": "antiferromagnetic", "kind_of_order_is_decided_in_this_method": true, "net_moment_μB_per_formula_unit": 0.0, "site_moments_μB": {"Np1": [1.77, -1.77], "Np2": [2.16, -2.16], "O1": [0.11, -0.11], "O2": [0.1, -0.1]}, "with_spin_orbit": {"sizes_of_spin_moments_μB": {"Np": {"from": 1.66, "to": 2.0}}}, "without_it_on_the_same_k_points": {"sizes_of_spin_moments_μB": {"Np": {"from": 1.77, "to": 2.16}}}}, "structure": {"cell": {"a": 11.536, "b": 7.569, "c": 11.842, "beta": 106.7}, "sites": [["Cs", "4i", 0.3192, 0, 0.4816], ["Cs", "4i", 0.3511, 0, 0.0777], ["Np", "2a", 0, 0, 0], ["Np", "4i", 0.049, 0, 0.6854], ["Si", "8j", 0.1608, 0.2942, 0.2339], ["O", "2c", 0, 0, 0.5], ["O", "4i", 0.09, 0, 0.8778], ["O", "4i", 0.3868, 0, 0.7845], ["O", "8j", 0.0921, 0.2014, 0.3209], ["O", "8j", 0.1253, 0.2026, 0.1049], ["O", "8j", 0.1938, 0.2026, 0.7029]], "relaxed_in": "r²SCAN", "starting_structure": "a guess, made by putting other elements into another crystal's structure, and relaxing or resizing it with learned potentials"}, "ground_state": {"method": "r²SCAN", "program": "dft", "energy_above_hull_meV_per_atom": 14}, "notes_on_the_results": {"notes": ["By their coarse meshes of k-points, the list's energies can be several meV off.", "Spins are parallel out to 4.21 Å, and opposed in half of the Np1–Np2 pairs at 6.64 Å and in half of the Np1–Np1 pairs at 6.90 Å. The spins form alternating (110) layers, 6.2 Å apart. The pairs that O bridges at over 140° are Np–O–Np at 4.21 Å (180°), all parallel.", "This is the lowest state found from 14 collinear starts. The list's distances and energies, per Np, are from rougher runs with fewer k-points, on the structure relaxed from parallel spins. With the two compared states relaxed and with the full k-points, this state lies 15.7 meV per Np below parallel spins. The list leaves out further states, from +0.4 up. In the list, the state at +34 is a metal.", "In its magnetic order, a distortion strains the crystal by up to 0.3% and shifts atoms by up to 0.04 Å, which is averaged out in the structure that is given.", "The ground state's band edges weren't searched for again with spin–orbit coupling, so its gap with that may be too wide."]}}